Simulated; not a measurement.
{"formula": "RbSnSeS2", "space_group": "P-1", "property": "electric field gradients and quadrupole couplings", "method": {"name": "r²SCAN+rVV10", "program": "dft", "known_error": "In our tests on 74 crystals, 83 quadrupole couplings of various elements lay typically 10% from the measured ones, and within 25% four times in five, though small ones can be far off."}, "notes": ["The gradients are for atoms at rest. Vzz is the tensor's principal value of largest size. A coupling is the size of eQVzz/h, for the isotope's tabulated quadrupole moment Q (Stone, IAEA, INDC(NDS)-0833, 2021). A site's number counts its element's sites in the structure's order.", "Spin–orbit coupling is left out, which can move the gradients at and beside Sn. In our tests it moved some heavy elements' by next to nothing, and Bi's in Bi₂Se₃ by over half.", "The remaining notes are on the crystal's structure and ground state.", "The gap in r²SCAN+rVV10 is typically 20 to 30% too narrow, by our tests."], "caution": "Some of these results are doubtful; see the notes after them.", "structure": {"cell": {"a": 6.761, "b": 6.54, "c": 7.998, "alpha": 92.98, "beta": 115.88, "gamma": 110.58}, "sites": [["Rb", "2i", 0.2376, 0.1778, 0.3685], ["Sn", "2i", 0.2293, 0.5266, 0.9316], ["Se", "2i", 0.1917, 0.6431, 0.6152], ["S", "2i", 0.234, 0.6839, 0.2156], ["S", "2i", 0.321, 0.201, 0.9451]], "relaxed_in": "r²SCAN+rVV10", "starting_structure": "a calculated one from the Open Quantum Materials Database"}, "values": {"sites": {"Rb": {"Vzz_1e21_V_per_m2": 2.34, "asymmetry": 0.19, "Vzz_axis": "at 81° to its shortest bond (to S)", "isotope": "87Rb", "quadrupole_coupling_size_MHz": 7.57, "highest_NQR_line_MHz": 3.81}, "Sn": {"Vzz_1e21_V_per_m2": -6.04, "asymmetry": 0.61}, "Se": {"Vzz_1e21_V_per_m2": 49.1, "asymmetry": 0.98}, "S1": {"Vzz_1e21_V_per_m2": 11.2, "asymmetry": 0.99, "isotope": "33S", "quadrupole_coupling_size_MHz": 18.8, "highest_NQR_line_MHz": 10.9}, "S2": {"Vzz_1e21_V_per_m2": -11.5, "asymmetry": 0.88, "isotope": "33S", "quadrupole_coupling_size_MHz": 19.3, "highest_NQR_line_MHz": 10.8}}}, "ground_state": {"method": "r²SCAN+rVV10", "program": "dft", "energy_above_hull_meV_per_atom": 5, "magnetic_order": "none"}, "notes_on_the_results": {"notes": ["Where the asymmetry is near 1, Vzz's sign and axis say little."]}, "run_times": {"this_property": ["r²SCAN+rVV10 single point with electric field gradients (10 atoms, 144 k-points): 10 s on 16 vCPUs (AMD EPYC)."]}}